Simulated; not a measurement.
{"formula": "BaSr3Al8", "space_group": "P3m1", "property": "orbital make-up of the electronic states", "method": {"name": "r²SCAN, with Löwdin's projections of the states", "program": "our DFT code", "known_error": "In our tests on 61 crystals, our DFT code and VASP agreed within 0.05 eV on a centre and 1 point on a share nine times in ten, but another choice of orbitals often changes a share by 10 to 60% of itself, and typically moves a centre by 0.1 eV, or by 0.3 for an early metal's d and 0.7 for a metal's p."}, "notes": ["Our DFT code projects the states on free atoms' orbitals, made orthogonal by Löwdin's method, and our own script averages over energy, so counts and shares are approximate.", "A shell's centre is the mean energy of the middle 80% of its filled states, over all its element's atoms, and its marks are the means around their 10% and 90% points. Its count includes its share of the bonds, so a formally empty shell has one too.", "Energies are from the Fermi level, and states are counted down to −17 eV. A shell may have gaps between its marks, so its centre is a mean and needn't be a level. Weight in a distant band can pull a mark far out, and the centre too.", "Densities of states are of both spins, and are converged to about 5%, except beside narrow peaks and in dips. Those at the Fermi level are averaged over about 0.1 eV, so beside a steep edge they take in its tail.", "The rest of the states lies in shells that aren't named, such as most elements' outer s, or in no orbital, as between the atoms. Most metals' empty p shells aren't projected on, so their neighbours' counts and shares take in part of that weight.", "The empty d shells of Ba and Sr are projected on for the shares, and not for the counts.", "The d shells of Ba and Sr are wide enough to take in part of the neighbours' states, so their weight at the Fermi level can be too high.", "These states are calculated without spin–orbit coupling, which would split Ba 5p."], "caution": "The crystal's structure or ground state is in some doubt; see the notes after the results.", "values": {"filled_shells": {"Ba 5p": {"electrons_per_atom": 5.9, "centre_eV": -13.54, "lower_mark_eV": -13.6, "upper_mark_eV": -12.3}, "Al 3p": {"electrons_per_atom": 2.5, "centre_eV": -2.46, "lower_mark_eV": -6.3, "upper_mark_eV": -0.5}}, "states_at_the_fermi_level_per_eV_per_atom": 0.43, "mean_states_per_eV_per_atom_in_ranges_from_the_fermi_level": {"−1.5 to 0 eV": 0.55, "−0.3 to 0 eV": 0.48, "0 to 0.3 eV": 0.49, "0 to 1.5 eV": 0.4}, "shares_at_the_fermi_level_percent": {"Al 3p": 52, "Sr 4d": 24, "Ba 5d": 9, "the rest": 15}, "states_at_the_fermi_level_per_eV_per_atom_of_its_element": {"Ba 5d": 0.45, "Sr 4d": 0.41, "Al 3p": 0.34}}, "structure": {"cell": {"a": 5.912, "c": 9.636}, "sites": [["Ba", "1a", 0, 0, 0], ["Sr", "1a", 0, 0, 0.3654], ["Sr", "1b", "1/3", "2/3", 0.5012], ["Sr", "1b", "1/3", "2/3", 0.8673], ["Al", "1c", "2/3", "1/3", 0.4381], ["Al", "1c", "2/3", "1/3", 0.9366], ["Al", "3d", 0.4988, 0.5012, 0.1882], ["Al", "3d", 0.8332, 0.1668, 0.6796]], "relaxed_in": "r²SCAN", "starting_structure": "a calculated one from the Alexandria database"}, "ground_state": {"method": "r²SCAN", "program": "our DFT code", "energy_above_hull_meV_per_atom": 59, "magnetic_order": "none"}, "notes_on_the_results": {"notes": ["Within 1.5 eV of the Fermi level the density of states, per eV and atom and averaged over about 0.1 eV, is highest (0.66) at −1.20 eV. It stays above half of that from −2.53 to +0.83 eV, which reaches beyond those 1.5 eV. Within 1.5 eV of the Fermi level it is lowest (0.24) at +1.25 eV.", "The remaining notes are on the crystal's structure and ground state.", "Another structure of this formula, one from Alexandria in space group R3m, lies 22 meV per atom below the crystal."]}, "run_times": {"this_property": ["Our DFT code, r²SCAN single point with density of states, 2 runs (12 atoms, 196 k-points, 1,183-point k-mesh for the density of states): 22 to 25 s each on 16 vCPUs (AMD EPYC).", "Of these, the runs added for the analysis of the shells (methods run: r²SCAN) used 5.9 vCPU-minutes.", "Of these, the runs added for the analysis of the Fermi level (methods run: r²SCAN) used 6.7 vCPU-minutes.", "A calculation may also rest on runs that weren't added for it."]}}